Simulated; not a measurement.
{"formula": "Bi3(TeO6)(BO3)", "space_group": "P6_3", "property": "relaxed structure and ground state", "method": {"name": "vdW-DF3-opt2", "program": "VASP 6.6.1", "in_general": "The crystal is relaxed with density functional theory in VASP, a plane-wave PAW code, using vdW-DF3-opt2, a nonlocal van der Waals functional, with spin. DFT starts from a learned potential's guess (PET-MAD or PET-OMat) where that lies near the starting structure, and from the starting structure too where the guess goes far. A few collinear magnetic orders are tried wherever a moment survives, and the relaxation keeps the starting symmetry unless such an order lowers it. All this is at 0 K, for perfectly ordered crystals, without zero-point energy, spin–orbit coupling or a Hubbard U. VASP gives the energies, forces and stresses, and our own optimiser moves the atoms and the cell, with the stress corrected for the finite cutoff.", "caveats": ["Spin–orbit coupling, which is left out, may narrow this gap. In our tests on 266 insulators with bismuth, pooled over methods from PBE and r²SCAN to hybrids and G₀W₀, it took 0.45 eV off the gap in the median, and up to 1.7."]}, "values": {"volume_Å3_per_atom": 14.02, "density_g_per_cm3": 7.69, "formation_energy_eV_per_atom": -1.59, "band_gap_eV": 2.65, "least_direct_gap_eV": 2.84, "magnetic_order": "none"}, "structure": {"cell": {"a": 8.844, "c": 5.797}, "sites": [["Bi", "6c", 0.0539, 0.3481, 0], ["B", "2a", 0, 0, 0.1865], ["Te", "2b", "1/3", "2/3", 0.5319], ["O", "6c", 0.075, 0.1795, 0.6792], ["O", "6c", 0.1252, 0.5874, 0.728], ["O", "6c", 0.2133, 0.7532, 0.3389]], "relaxed_in": "vdW-DF3-opt2", "starting_structure": "a measured one from the Crystallography Open Database", "before_relaxation": {"space_group": "P6_3", "cell": {"a": 8.751, "c": 5.898}, "sites": [["Bi", "6c", 0.0479, 0.3462, 0], ["B", "2a", 0, 0, 0.1819], ["Te", "2b", "1/3", "2/3", 0.5256], ["O", "6c", 0.0804, 0.1813, 0.6736], ["O", "6c", 0.126, 0.5853, 0.7111], ["O", "6c", 0.2135, 0.7536, 0.339]]}}, "measured": ["Measured at an unlisted temperature: a = 8.751 Å and c = 5.898 Å (Xia et al., Journal of the American Chemical Society, 2016; COD 4125285). The relaxed volume is 0.4% larger. In the measured cell, the relaxed fractional coordinates put every atom within 0.08 Å of its measured place."], "notes_on_the_results": {"notes": ["Relaxed Bi₃(TeO₆)(BO₃): space group P6_3, 28 atoms in the primitive cell, 14.02 Å³ per atom, 7.69 g/cm³", "Neighbours: Bi has 6 O at 2.27 to 2.46 Å. B has 3 O at 1.38 Å. Te has 6 O (3 at 1.94 and 3 at 1.97 Å) [TeO₆ octahedron, angles 83 to 98°]. O1 has 1 B at 1.38 Å and 2 Bi at 2.34 and 2.45 Å. O2 has 1 Te at 1.97 Å and 2 Bi at 2.34 and 2.46 Å. O3 has 1 Te at 1.94 Å and 2 Bi at 2.27 and 2.46 Å.", "Formation energy: −1.590 eV per atom, from rhombohedral Bi (space group R-3m), α-rhombohedral B (space group R-3m), trigonal Te (space group P3_121) and O₂ molecules.", "Magnetism: no moments survive from a start with parallel spins.", "Band gap (vdW-DF3-opt2): 2.65 eV, indirect, from a point near k = (0, 0, 0.14) to a point near k = (0, 0, 0.4). At their nearest, the two edges' k-points lie 0.28 Å⁻¹ apart. The least direct gap is 2.84 eV, at a point near k = (0, 0, 0.29). Spin–orbit coupling, which is left out, may narrow this gap. In our tests on 266 insulators with bismuth, pooled over methods from PBE and r²SCAN to hybrids and G₀W₀, it took 0.45 eV off the gap in the median, and up to 1.7. Here k is in the reciprocal axes of the conventional cell."]}, "run_times": {"this_calculation": ["VASP, vdW-DF3-opt2 single point, 2 runs (28 atoms): 67 s (12 k-points, spin-polarised, light settings) and 1.7 min (80 k-points) on 32 vCPUs.", "The learned potential PET-OMat, finite-difference Hessian to precondition DFT's relaxation (28 atoms): 9 s on 4 vCPUs (Intel Xeon).", "VASP, vdW-DF3-opt2 relaxation (28 atoms, 12 k-points, 4 steps): 3.0 min on 32 vCPUs (Intel Xeon).", "VASP, vdW-DF3-opt2 single point with band energies (28 atoms, 36 k-points, bands at 72 k-points): 4.2 min on 32 vCPUs (AMD EPYC).", "Together these used 5.4 vCPU-hours."]}}